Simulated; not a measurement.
{"formula": "Ca2CuGa2", "space_group": "C2/m", "property": "optical response and colour of a metal", "method": {"name": "r²SCAN", "program": "dft", "known_error": "In our tests on 21 metals, its reflectance near 633 nm missed the measured one by 4 percentage points in the median, but by 19 to 28 in copper, TiN and AuAl₂, and in an earlier test by 38 in VN."}, "notes": ["The spectrum is that of independent particles, without local fields or spin–orbit coupling. The free electrons' damping isn't calculated, but taken as 0.1 eV. The transitions between bands are smeared by 0.1 eV, and their lifetimes, which would smooth peaks and dips, are left out.", "A reflectance is a flat surface's at normal incidence, and the colour is that of its mirror reflection in daylight. They and ε are means over polarisations. The film is free-standing and has that mean ε, and the sunlight is AM1.5G. The sphere is far smaller than the wavelength, and a value for a range is a mean over photon energy.", "r²SCAN puts the filled d bands of Cu too high, so any transitions from them begin too low, in a true metal by some tenths of an eV.", "The lowest plasmon is taken as the first energy at which ε₁ rises through zero with an ε₂ under 2, or under 5 if that zero is sharp. The strongest peak of energy loss can lie far higher. Over 8 eV ε₁ often grazes zero, so the plasmon can be many eV wide, and another zero could have counted. Its energy hasn't been tested against measurement."], "structure": {"cell": {"a": 10.404, "b": 4.456, "c": 10.82, "beta": 118.61}, "sites": [["Ca", "4i", 0.012, 0, 0.3331], ["Ca", "4i", 0.1972, 0, 0.1123], ["Cu", "4i", 0.2746, 0, 0.6464], ["Ga", "4i", 0.3507, 0, 0.4388], ["Ga", "4i", 0.4983, 0, 0.1168]], "relaxed_in": "r²SCAN", "starting_structure": "a calculated one from the Alexandria database"}, "values": {"unscreened_plasma_energy_of_free_electrons_eV": 3.17, "least_unscreened_plasma_energy_over_polarisations_eV": 2.25, "polarisation_of_plasmon_and_onset": "in the direction in which the crystal conducts best", "lowest_plasmon_eV": 12.44, "interband_onset_eV": null, "reflectance_percent": {"450 nm": 55, "550 nm": 56, "633 nm": 61, "650 nm": 62}, "permittivity_at_633_nm": {"ε1": -7.3, "ε2": 16}, "interband_ε2": {"0.5 eV": 80, "0.75 eV": 46, "1 eV": 30, "1.25 eV": 21, "1.5 eV": 18, "2 eV": 15, "3 eV": 6.9, "5 eV": 5.2}, "plasmonic_quality_−ε1/ε2_at_633_nm": 0.44, "colour_CIELAB": {"L*": 80, "a*": 1, "b*": 3, "C*": 3}, "sunlight_absorbed_by_an_opaque_piece_percent": 39, "daylight_through_a_10_nm_film_percent": 31, "width_of_hyperbolic_range_eV": 0.0, "absorption_of_a_small_sphere_in_water_um2_per_um3": {"400 to 700 nm": 25, "700 to 1350 nm": 6.4}, "mean_interband_ε2_from_800_to_2500_nm": 34}, "ground_state": {"method": "r²SCAN", "program": "dft", "energy_above_hull_meV_per_atom": 20, "magnetic_order": "none"}, "notes_on_the_results": {"notes": ["The free electrons' plasma energy is 3.17 eV (4.0 along b, 3.0 at 51° from c and 2.3 at 22° from a). The plasmon is given for light polarised in the direction in which the crystal conducts best. That polarisation's ε₁ first rises through zero at 3.01 eV, but with an ε₂ of 6.7 that is too damped to count as a plasmon. The lowest zero that is sharp, or has little loss, is the plasmon at 12.44 eV.", "For light polarised in the direction in which the crystal conducts best, the ε₂ of the transitions between bands is already over 1 at 0.3 eV, the lowest energy that is looked at, so no onset is given. A clear window, in which it stays under 1 just above the plasmon, is looked for only where the plasmon lies under 5 eV.", "At 633 nm, depending on the polarisation, the reflectance runs from 60 to 63%, a contrast of 4 points by the unrounded values.", "The absorption of a small sphere of it in water has no strong, clear peak between 0.5 and 5 eV, but rises to 83 μm² per μm³ by 5 eV. The sphere's plasmon needs ε₁ near −3.5 and a small ε₂.", "From 0.3 eV, the lowest energy that is looked at, to 1.05 eV, ε₁ is negative for one polarisation and positive for another, and that is the widest of several such stretches. But to count as hyperbolic it has to be larger in size than ε₂ in both, and no such range is 0.05 eV wide. Within that stretch it comes nearest at 0.60 eV, where ε is −70 + 81i at 45° from c and 16 + 49i at 16° from a."]}, "run_times": {"this_property": ["r²SCAN single point with independent-particle optics (10 atoms, 288 k-points, 144-point k-mesh for the optics, 150 bands, k·p interpolation between the k-points): 51 s on 16 vCPUs (AMD EPYC)."]}}